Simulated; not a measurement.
{"formula": "CsSrNbO4", "space_group": "P2_1/m", "property": "Bader charges", "method": {"name": "r²SCAN, with Bader's analysis of the density", "program": "our DFT code", "known_error": "In our tests on over 100 crystals, our DFT code's and VASP's mean charges of an element differed by 0.01 e in the median, and by about 0.3 e at most, in perchlorates, where our DFT code's match a calculation with all the electrons."}, "notes": ["Sites are numbered by element in the order of the structure's list, and are given only where an element's atoms differ by 0.05 e or more.", "A Bader charge is not an oxidation state: in a salt it's usually smaller, and in an alloy it also counts how the atoms share the space.", "Our own script averages the atoms' charges, and gives any maximum of the density on a bond between two like atoms of a non-metal or metalloid to those atoms.", "The remaining notes are on the crystal's structure and ground state.", "In a wide-gap oxide of Ti, V, Nb, Ta, Mo or W, the gap in r²SCAN is typically 0 to 15% below the measured edge of absorption, by our tests."], "values": {"mean_charges_e": {"Cs": 0.88, "Sr": 1.63, "Nb": 2.6, "O": -1.28}, "charges_of_unlike_sites_e": {"O1": -1.27, "O2": -1.24, "O3": -1.29}, "mean_basin_volumes_Å3": {"Cs": 38.5, "Sr": 18.3, "Nb": 11.7, "O": 19.8}}, "structure": {"cell": {"a": 6.423, "b": 6.365, "c": 7.981, "beta": 106.44}, "sites": [["Cs", "2e", 0.2093, 0.25, 0.4329], ["Sr", "2e", 0.3021, 0.25, 0.9493], ["Nb", "2e", 0.7684, 0.25, 0.8467], ["O", "2e", 0.9413, 0.25, 0.6964], ["O", "2e", 0.9654, 0.25, 0.0628], ["O", "4f", 0.4229, 0.525, 0.1727]], "relaxed_in": "r²SCAN", "starting_structure": "a calculated one from the Alexandria database"}, "ground_state": {"method": "r²SCAN", "program": "our DFT code", "energy_above_hull_meV_per_atom": 76, "magnetic_order": "none"}, "notes_on_the_results": {"notes": ["The basins leave out 6% of the cell, where the density is under 0.001 electrons per bohr³."]}, "run_times": {"this_property": ["Our DFT code, r²SCAN single point with Bader charges (14 atoms, 120 k-points): 34 s on 4 vCPUs (Intel Xeon)."]}}